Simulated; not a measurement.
{"formula": "Sr2AuP", "space_group": "P2_1/m", "property": "lattice thermal conductivity", "of": {"temperature_K": 600}, "method": {"name": "the phonons' Boltzmann equation with three-phonon, four-phonon and isotope scattering, and wave-like tunnelling between branches, on forces from r²SCAN+rVV10", "program": "The DFT code, phono3py 4.13 and FourPhonon 1.3, with our own scripts for the force constants", "known_error": "In our test of r²SCAN near 300 K on 7 crystals with such strongly damped phonons, it was typically a factor of 1.4 from the measured value, and mostly too low."}, "notes": ["The crystal is taken as perfectly ordered, and any mixing of its elements on one kind of site, as in a solid solution, would usually lower the conductivity, and greatly if their masses differ widely.", "The conductivity is a mean over directions, for the perfect lattice as it is at 0 K, whether or not that survives to this temperature.", "The force constants were fitted to the forces in 178 randomly displaced supercells, with Born charges found by perturbation theory with r²SCAN.", "The strongest bonds set the cubic forces' share, which says little of a loosely held atom.", "The carriers' medians are weighted by the heat that each mode carries, and that of the free path needn't be the product of the other two. These medians follow whichever modes still carry the heat, so more scattering can raise them.", "Branches are counted from the lowest at each wavevector.", "The phonons' mesh has 1,485 wavevectors, and a listed mode's share of the heat is that of all its equivalent wavevectors together. The modes nearest Γ also stand for the longer waves that the mesh misses, so their shares, and those of the lowest frequencies, depend on the mesh.", "Tunnelling between branches is in the conductivity, and is left out of the shares of the heat and of the medians.", "An element's sites are numbered in the order in which the structure lists them.", "Wavevectors q are in the reciprocal axes of the conventional cell.", "The values leave out spin–orbit coupling."], "caution": "Some of these results are doubtful; see the notes after them.", "structure": {"cell": {"a": 6.126, "b": 4.659, "c": 8.18, "beta": 109.82}, "sites": [["Sr", "2e", 0.2263, 0.25, 0.4338], ["Sr", "2e", 0.2398, 0.25, 0.9323], ["Au", "2e", 0.6841, 0.25, 0.7945], ["P", "2e", 0.6745, 0.25, 0.295]], "relaxed_in": "r²SCAN+rVV10", "starting_structure": "a calculated one from the Alexandria database"}, "values": {"conductivity_W_per_m_K": 1.0, "conductivity_by_axis_W_per_m_K": {"a": 1.0, "b": 1.0, "c": 1.0}, "principal_conductivities_W_per_m_K": [0.96, 1.0, 1.0], "isotopically_pure_conductivity_W_per_m_K": 1.0, "conductivity_in_100_nm_grains_W_per_m_K": 0.8, "conductivity_by_axis_within_one_100_nm_grain_W_per_m_K": {"a": 0.78, "b": 0.82, "c": 0.82}, "frequency_below_which_heat_is_carried_in_100_nm_grains_cm-1": {"50%": 37, "90%": 137}, "percent_of_heat_by_the_lowest_three_branches_in_100_nm_grains": 66, "lattice_thermal_diffusivity_mm2_per_s": 0.67, "isochoric_heat_capacity_MJ_per_m3_K": 1.5, "heat_carriers": {"median_free_path_nm": 16, "median_speed_km_per_s": 1.8, "median_lifetime_ps": 7.6, "percent_of_heat_capacity_that_carries_half_the_heat": 0.8}, "frequency_below_which_heat_is_carried_cm-1": {"50%": 30, "90%": 126}, "percent_of_heat_by_frequency_cm-1": {"0 to 20": 30, "20 to 40": 35, "40 to 60": 12, "60 to 80": 1, "80 to 100": 4, "100 to 120": 6, "120 to 140": 4, "140 to 160": 3, "over 160": 4}, "percent_of_heat_by_branch": {"1": 29, "2": 22, "3": 23, "4": 3, "5": 1, "6": 1, "7 to 24": 22}, "modes_that_carry_the_most_heat": [{"branch": 3, "at": "q = (0, 0, 1/9)", "equivalent_wavevectors": 2, "frequency_cm-1": 18, "speed_km_per_s": 3.6, "lifetime_ps": 42, "percent_of_heat": 2.9}, {"branch": 3, "at": "q = (0, 1/15, 0)", "equivalent_wavevectors": 2, "frequency_cm-1": 16, "speed_km_per_s": 3.2, "lifetime_ps": 44, "percent_of_heat": 2.5}, {"branch": 1, "at": "q = (0, 1/15, 0)", "equivalent_wavevectors": 2, "frequency_cm-1": 9, "speed_km_per_s": 1.9, "lifetime_ps": 120, "percent_of_heat": 2.4}, {"branch": 3, "at": "q = (1/11, 1/15, 0)", "equivalent_wavevectors": 4, "frequency_cm-1": 25, "speed_km_per_s": 3.2, "lifetime_ps": 25, "percent_of_heat": 2.3}, {"branch": 3, "at": "q = (1/11, 0, −1/9)", "equivalent_wavevectors": 2, "frequency_cm-1": 20, "speed_km_per_s": 3.4, "lifetime_ps": 34, "percent_of_heat": 2.2}, {"branch": 1, "at": "q = (0, 0, 1/9)", "equivalent_wavevectors": 2, "frequency_cm-1": 10, "speed_km_per_s": 2.3, "lifetime_ps": 67, "percent_of_heat": 1.8}, {"branch": 1, "at": "q = (1/11, 0, 0)", "equivalent_wavevectors": 2, "frequency_cm-1": 9, "speed_km_per_s": 1.7, "lifetime_ps": 110, "percent_of_heat": 1.7}, {"branch": 2, "at": "q = (0, 1/15, 1/9)", "equivalent_wavevectors": 4, "frequency_cm-1": 14, "speed_km_per_s": 2.1, "lifetime_ps": 38, "percent_of_heat": 1.6}], "heat_capacity_weighted_anharmonic_linewidth_percent_of_frequency": 4.6, "cubic_forces_at_classical_thermal_displacements_percent_of_harmonic": 27, "four_phonon_percent_of_heat_carrying_phonons_scattering": 14, "tunnelling_percent_of_conductivity": 15}, "ground_state": {"method": "r²SCAN+rVV10", "program": "dft", "energy_above_hull_meV_per_atom": 37, "magnetic_order": "none"}, "notes_on_the_results": {"notes": ["The direction of the lowest principal value lies 22° from the normal to b and c.", "The conductivity would be 15% higher without four-phonon scattering, and unchanged in the relaxation-time approximation.", "Our own correction for the longest sound waves, which phono3py's mesh samples poorly, gives 11% of the conductivity.", "The grains' walls are taken to scatter every phonon. The conductivity in grains includes 0.15 W/(m K) of tunnelling, which was calculated again with the walls' scattering added to the modes' widths. The values by axis within one grain include tunnelling.", "Tunnelling isn't calculated again for the mean values without four-phonon scattering and with one isotope of each element, but is held at 0.15 W/(m K).", "By the fitted force constants, the lowest optical mode at Γ is 45 cm⁻¹, moving the atoms mostly along b, with 83% of its kinetic energy on Au and 15% on Sr; and the lowest mode of the waves that double the cell, at q = (1/2, 0, 0), is 30 cm⁻¹, moving the atoms mostly along b, with 70% of its kinetic energy on Au and 26% on Sr (15% on Sr1 and 12% on Sr2). Under 40 cm⁻¹ the fit can be off by tens of cm⁻¹, and can hide a weak instability. A mode can be low because its atoms are heavy, so these shares needn't show which atom is held most loosely.", "At 600 K its phonons are strongly damped. Heat then also shifts their frequencies, which is left out, and can change the value by a third or more.", "A separate calculation of its harmonic spectrum, by frozen waves, found no imaginary mode at its own wavevectors.", "The remaining notes are on the crystal's structure and ground state.", "An estimate puts this formula's other structure higher. It rests on a stored DFT result in the DFT code's r²SCAN, shifted by a fit to the scale of the DFT code's r²SCAN+rVV10. Only the shift depends on a structure that a learned potential relaxed.", "At its size, the gap in r²SCAN+rVV10 is typically 20 to 40% too narrow, by our tests, and can be under half the real one."]}, "run_times": {"this_property": ["Drawing of randomly displaced supercells: 1 s on 4 vCPUs (AMD EPYC).", "r²SCAN+rVV10 single point, 166 runs: from 7 s (32 atoms, 2×2×2 k-mesh) to 20 s (40 atoms, 8 k-points) on 16 vCPUs, summing to 33 min.", "r²SCAN+rVV10 single point, 16 runs: from 18 s (24 atoms, 8 k-points) to 27 s (32 atoms, 6 k-points) on 4 vCPUs (AMD EPYC), summing to 5.5 min.", "r²SCAN DFPT permittivity and Born charges with their ground state (8 atoms, 100 k-points, 420-point k-mesh for the density and further k-points of its own for the field's response): 93 s on 16 vCPUs (AMD EPYC).", "phono3py and FourPhonon, phonon Boltzmann transport with three-phonon scattering and randomly sampled four-phonon processes, after a fit of force constants to given forces (8 atoms, 1,485 three-phonon q-points): 5.2 min on 16 vCPUs (AMD EPYC).", "Together these used 11 vCPU-hours."]}}